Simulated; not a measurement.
{"formula": "LiNiPaS3", "space_group": "P2_1/m", "property": "Bader charges", "method": {"name": "r²SCAN, with Bader's analysis of the density", "program": "our DFT code", "known_error": "In our tests on over 100 crystals, our DFT code's and VASP's mean charges of an element differed by 0.01 e in the median, and by about 0.3 e at most, in perchlorates, where our DFT code's match a calculation with all the electrons."}, "notes": ["Sites are numbered by element in the order of the structure's list, and are given only where an element's atoms differ by 0.05 e or more.", "A Bader charge is not an oxidation state: in a salt it's usually smaller, and in an alloy it also counts how the atoms share the space.", "Our own script averages the atoms' charges, and gives any maximum of the density on a bond between two like atoms of a non-metal or metalloid to those atoms.", "The values leave out spin–orbit coupling.", "The remaining notes are on the crystal's structure and ground state.", "Few compounds of Pa have been made, so a missing competing phase is likelier than usual.", "The ground state's two gaps alone don't show whether spin–orbit coupling has inverted the bands.", "With spin–orbit coupling a gap in r²SCAN is usually too narrow, unless the bands are inverted, so it needn't be nearer the real one than the gap without."], "caution": "The crystal's structure or ground state is in some doubt; see the notes after the results.", "structure": {"cell": {"a": 7.486, "b": 3.723, "c": 7.992, "beta": 102.1}, "sites": [["Li", "2e", 0.1448, 0.25, 0.1585], ["Ni", "2e", 0.5904, 0.25, 0.586], ["Pa", "2e", 0.6778, 0.25, 0.2492], ["S", "2e", 0.0953, 0.25, 0.838], ["S", "2e", 0.2717, 0.25, 0.4872], ["S", "2e", 0.5879, 0.25, 0.8643]], "relaxed_in": "r²SCAN", "starting_structure": "a calculated one from the Alexandria database"}, "values": {"mean_charges_e": {"Li": 0.9, "Ni": 0.25, "Pa": 2.19, "S": -1.11}, "charges_of_unlike_sites_e": {"S1": -1.23, "S2": -1.0, "S3": -1.12}, "mean_basin_volumes_Å3": {"Li": 3.6, "Ni": 11.4, "Pa": 18.9, "S": 25.0}}, "ground_state": {"method": "r²SCAN", "program": "our DFT code", "energy_above_hull_meV_per_atom": 35, "magnetic_order": "none"}, "notes_on_the_results": {"notes": ["The remaining notes are on the crystal's structure and ground state.", "In r²SCAN, a gap as narrow as this crystal's is often half the real one, or less."]}, "run_times": {"this_property": ["Our DFT code, r²SCAN single point with Bader charges (12 atoms, 180 k-points): 68 s on 4 vCPUs (Intel Xeon)."]}}